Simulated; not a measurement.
{"material": "amorphous Bi₄₀Nb₁₉Te₄₁ oxide", "family": "optical oxide films and glasses", "design": {"base": "Te", "second": "Nb", "second_percent": 19, "third": "Bi", "third_percent": 40, "fourth": null, "fourth_percent": 0}, "nominal_atomic_percent": {"Bi": 13.82, "Nb": 6.56, "O": 65.46, "Te": 14.16}, "method": "One cell of this glass, which learned potentials quenched from the melt and DFT then relaxed. One cell's values scatter about the glass's. Springs kept the hot anions from pairing. So fast a quench leaves more disorder than a real glass has, and the composition may really crystallise or unmix. VASP then calculated the cells in r²SCAN+rVV10 at one k-point, without spin. A cell counts as relaxed if no force is over 0.15 eV/Å. A learned potential proposes how the ions follow a strain or a field, and directions in which it slides are pinned. That can leave one cell's modulus a fifth too high. The moduli are Voigt's averages, an upper bound. Neighbours are counted within 1.32 times the cation's usual distance to its three nearest anions, and their means are over the cations. The mean bond length averages each kind of bond's median. The formation energy is from the elements' crystals and molecules, whose runs had their own cutoff and k-meshes, with no correction. The electrons' responses are plain r²SCAN's. ε∞ and the Born charges are from our DFT code, by perturbation theory on a 3×3×3 mesh, and the ions' part of κ from its r²SCAN+rVV10 forces at one k-point. For the charges and the ions' part, our DFT code first relaxed each cell's atoms and volume again, in r²SCAN+rVV10. ε∞, the other values and any relaxed structure shown are of the cells as VASP had relaxed them. The spectrum is VASP's, of independent electrons on a 2×2×2 mesh, with the empty bands raised by HSE06's shift. Tauc's line is fitted where α is 30,000 to 200,000 per cm, and no gap is given where it ends well below the cells' lowest transitions. The index is at 633 nm, from our DFT code's ε∞, with that spectrum's dispersion.", "check_against_measurements": {"summary": "Against measurements on dense films and bulk glasses of oxides and oxynitrides, this method's mean error, and its root-mean-square error in a change, were: density 1% low and 5% (45 cases); Young's modulus 18% low and 21% (29 cases); index 1% high and 3% (34 cases); dielectric constant κ 3% low and 37% (76 cases); Tauc gap 13% low and 23% (31 cases, and 1 with no value). Over amorphous materials of all sorts, they were 1% high and 2% for 50 bond lengths, and 1% high and 13% for 53 coordination numbers. No formation energy or thermal conductivity was compared. Those cases had ε∞, the Born charges and the forces from VASP, so the index and κ with our DFT code's haven't been compared with measurements.", "properties": {"density": {"bar": "met", "least_change_taken_as_resolved": "12%"}, "Young's modulus": {"bar": "missed, with an error in a change of 21% (23% among films), against a bar of 11% and 64% for predicting no change", "least_change_taken_as_resolved": "26%"}, "refractive index": {"bar": "missed, with an error in a change of 4.1% among films, against a bar of 3.5% and 19% for predicting no change", "least_change_taken_as_resolved": "7%"}, "dielectric constant κ": {"bar": "missed, with an error in a change of 37% (45% among films), against a bar of 15% and 90% for predicting no change", "least_change_taken_as_resolved": "57%"}, "Tauc gap": {"bar": "missed, with an error in a change of 23%, against a bar of 9% and 39% for predicting no change", "least_change_taken_as_resolved": "26%"}, "mean bond length": {"bar": "missed, with an error in a change of 2.7% among films, against a bar of 2% and 22% for predicting no change", "least_change_taken_as_resolved": "4%"}, "mean coordination number": {"bar": "missed, with an error in a change of 13% (15% among films), against a bar of 10% and 69% for predicting no change", "least_change_taken_as_resolved": "17%"}}}, "atoms_in_the_cell": {"Bi": 13, "Nb": 7, "O": 65, "Te": 14}, "density_g_per_cm3": 6.526, "youngs_modulus_gpa": null, "mean_coordination": 5.147, "mean_bond_length_angstrom": 2.149, "formation_energy_ev_per_atom": -1.623, "static_dielectric_constant": 34.108, "refractive_index": 2.278, "tauc_gap_ev": 3.36, "bulk_modulus_gpa": null, "shear_modulus_gpa": null, "electronic_dielectric_constant": 4.862, "hse06_gap_between_levels_at_gamma_ev": 3.339, "failures": [], "structure_from_the_learned_potential": {"cubic_cell_side_angstrom": 11.623, "positions_angstrom": {"Bi": [[1.498, 7.271, 2.404], [5.672, 10.287, 11.03], [7.031, 5.458, 5.328], [1.247, 10.192, 5.267], [3.168, 1.331, 9.892], [9.477, 5.162, 10.233], [2.049, 10.604, 0.895], [11.116, 8.492, 11.11], [9.32, 1.608, 3.88], [1.125, 4.899, 7.521], [8.294, 8.818, 6.383], [5.942, 6.701, 2.045], [9.473, 3.483, 7.226]], "Nb": [[7.132, 10.497, 3.043], [4.326, 2.766, 6.879], [4.147, 9.292, 3.104], [3.676, 0.753, 4.046], [1.336, 1.528, 7.146], [10.104, 9.02, 3.198], [8.812, 11.077, 0.482]], "O": [[1.505, 5.126, 5.139], [10.254, 6.852, 3.597], [10.973, 10.536, 3.511], [8.975, 10.908, 7.044], [4.234, 8.188, 4.766], [10.94, 3.645, 11.403], [11.456, 0.159, 6.682], [10.584, 10.579, 0.053], [3.909, 7.559, 2.26], [2.136, 9.428, 2.699], [5.324, 0.851, 10.129], [3.342, 10.498, 4.588], [3.176, 4.323, 2.897], [7.887, 5.868, 3.273], [2.42, 3.239, 7.018], [2.48, 0.758, 2.749], [8.79, 7.394, 9.505], [8.505, 0.306, 2.367], [8.975, 6.624, 5.995], [5.441, 5.937, 3.957], [6.018, 3.388, 10.808], [3.49, 2.659, 4.872], [4.063, 3.396, 8.928], [5.046, 4.356, 6.512], [0.328, 9.325, 9.11], [3.33, 1.121, 7.848], [0.907, 1.027, 8.882], [8.794, 9.497, 1.804], [9.545, 1.625, 8.375], [8.035, 4.565, 0.583], [9.294, 1.388, 0.034], [6.128, 9.865, 5.969], [10.896, 2.199, 2.23], [10.564, 4.924, 8.45], [1.991, 0.731, 5.488], [1.55, 8.767, 11.513], [6.121, 2.288, 7.906], [6.349, 7.202, 6.44], [0.627, 5.006, 2.525], [8.112, 3.835, 9.09], [5.219, 1.296, 5.731], [10.015, 4.219, 4.463], [0.022, 2.926, 6.833], [3.293, 5.415, 10.973], [7.961, 10.78, 10.529], [2.883, 10.732, 10.02], [10.462, 8.733, 5.47], [5.588, 4.202, 1.761], [0.893, 7.803, 4.406], [0.368, 6.153, 10.914], [2.315, 9.812, 7.247], [7.931, 2.206, 5.817], [4.076, 10.133, 1.114], [6.415, 8.955, 8.669], [11.205, 8.319, 1.753], [4.896, 1.878, 2.857], [7.484, 0.122, 4.561], [3.051, 6.04, 8.183], [6.116, 8.806, 2.756], [8.306, 9.276, 4.188], [1.449, 3.873, 9.547], [6.584, 8.146, 11.341], [5.267, 11.015, 3.378], [6.779, 10.922, 1.118], [8.197, 3.206, 2.856]], "Te": [[6.995, 3.106, 1.059], [4.27, 5.228, 9.332], [6.951, 0.663, 6.343], [1.426, 3.863, 3.785], [4.851, 3.644, 3.616], [6.884, 2.134, 9.639], [9.479, 4.919, 2.797], [10.324, 11.534, 8.218], [2.203, 9.198, 9.041], [11.087, 1.872, 0.419], [6.912, 7.428, 9.625], [4.933, 8.518, 6.488], [1.403, 4.639, 11.247], [10.907, 6.849, 5.393]]}}, "structure_relaxed_by_dft": {"cubic_cell_side_angstrom": 11.637, "positions_angstrom": {"Bi": [[1.527, 7.302, 2.386], [5.672, 10.272, 10.995], [7.053, 5.492, 5.353], [1.239, 10.204, 5.133], [3.171, 1.327, 9.834], [9.488, 5.124, 10.328], [2.021, 10.604, 0.863], [11.164, 8.403, 11.143], [9.315, 1.645, 3.892], [1.149, 4.927, 7.662], [8.277, 8.88, 6.375], [5.916, 6.755, 2.042], [9.531, 3.509, 7.273]], "Nb": [[7.133, 10.543, 3.047], [4.362, 2.838, 6.879], [4.142, 9.393, 3.079], [3.672, 0.817, 4.039], [1.375, 1.562, 7.098], [10.107, 9.003, 3.203], [8.801, 11.014, 0.472]], "O": [[1.369, 5.178, 5.143], [10.31, 6.82, 3.682], [11.012, 10.518, 3.443], [8.992, 10.999, 6.965], [4.202, 8.209, 4.731], [10.904, 3.522, 11.36], [11.463, 0.253, 6.609], [10.572, 10.497, 0.049], [3.892, 7.625, 2.24], [2.113, 9.493, 2.744], [5.351, 0.824, 10.063], [3.4, 10.547, 4.614], [3.196, 4.429, 2.963], [7.917, 5.899, 3.292], [2.451, 3.289, 7.029], [2.488, 0.737, 2.728], [8.775, 7.408, 9.76], [8.528, 0.248, 2.365], [9.024, 6.66, 6.042], [5.435, 5.938, 3.95], [6.043, 3.335, 10.834], [3.516, 2.738, 4.883], [4.092, 3.388, 8.961], [5.098, 4.424, 6.517], [0.391, 9.241, 9.18], [3.375, 1.13, 7.77], [0.984, 0.989, 8.823], [8.777, 9.447, 1.812], [9.623, 1.624, 8.406], [8.033, 4.538, 0.567], [9.25, 1.316, 0.026], [6.132, 9.907, 5.884], [10.867, 2.191, 2.197], [10.604, 4.974, 8.503], [2.022, 0.791, 5.44], [1.569, 8.672, 0.051], [6.17, 2.324, 7.912], [6.361, 7.298, 6.333], [0.653, 4.994, 2.485], [8.149, 3.815, 9.145], [5.269, 1.395, 5.701], [10.002, 4.157, 4.462], [0.066, 3.002, 6.891], [3.251, 5.218, 11.162], [7.926, 10.681, 10.543], [2.854, 10.708, 10.01], [10.456, 8.792, 5.446], [5.599, 4.226, 1.758], [0.9, 7.877, 4.448], [0.412, 6.049, 11.108], [2.241, 9.789, 7.212], [7.978, 2.242, 5.846], [4.07, 10.174, 1.125], [6.554, 9.005, 8.607], [11.154, 8.239, 1.772], [4.849, 1.963, 2.832], [7.472, 0.217, 4.53], [3.14, 6.043, 8.422], [6.097, 8.854, 2.773], [8.3, 9.335, 4.194], [1.451, 3.836, 9.603], [6.292, 8.01, 11.193], [5.271, 11.103, 3.34], [6.779, 10.895, 1.102], [8.18, 3.227, 2.859]], "Te": [[6.981, 3.098, 1.07], [4.298, 5.169, 9.571], [6.963, 0.717, 6.326], [1.441, 3.917, 3.8], [4.873, 3.716, 3.62], [6.9, 2.1, 9.639], [9.488, 4.933, 2.832], [10.362, 11.559, 8.132], [2.247, 9.182, 8.984], [11.039, 1.777, 0.409], [6.919, 7.42, 9.511], [4.925, 8.583, 6.408], [1.364, 4.478, 11.356], [10.961, 6.932, 5.462]]}}, "notes_on_the_results": {"why_null": "Values of youngs_modulus_gpa, bulk_modulus_gpa and shear_modulus_gpa that aren't known to be sound are left out."}, "run_times": ["r²SCAN response to a field in our DFT code, 8 runs (98 to 99 atoms): 34 to 46 s each on one H100.", "r²SCAN+rVV10 relaxation in our DFT code, 4 runs (98 to 99 atoms): 90 to 225 s each on 8 vCPUs (AMD EPYC, Intel Xeon).", "r²SCAN+rVV10 force constants in our DFT code, along moves proposed by the learned potential PET-MAD-S 1.6, 4 runs (98 to 99 atoms): 184 to 285 s each on 8 vCPUs (AMD EPYC)."]}